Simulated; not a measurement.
{"material": "amorphous Si₈₅B₁₅ at 2.456 g/cm³", "nominal_atomic_percent": {"B": 15.0, "Si": 85.0}, "how_its_cells_were_made": "Learned potentials (NEPs) cooled 6 melts of about 100 atoms (starting temperature 2300 to 2600 K) at 5.1 to 360 K/ps, at the stated density. Of several coolings of each, the amorphous one of lowest energy was annealed by the learned potential PET-MAD. The amorphous ones were 6 from NEP89. VASP, in r²SCAN+rVV10 without spin, then relaxed each glass's atoms at 0 K. Springs hindered gas molecules from forming while it was hot. The density is an input. So fast a quench leaves far more dangling bonds than a real film has, and the composition may really crystallise or unmix.", "cell": "Number 6 of 6. One cell's values scatter about the glass's.", "atoms_in_the_cell": {"B": 14, "Si": 83}, "structure": {"method": "A learned potential's quench, last relaxed in r²SCAN+rVV10 by our DFT code.", "cubic_cell_side_angstrom": 11.884, "positions_angstrom": {"B": [[9.8, 8.18, 2.93], [11.31, 7.52, 0.91], [8.42, 8.61, 4.02], [8.47, 7.01, 3.15], [7.49, 9.61, 2.85], [9.87, 8.13, 0.06], [7.21, 6.98, 1.85], [11.47, 8.02, 2.53], [6.53, 2.26, 8.04], [6.97, 8.64, 1.51], [3.41, 2.63, 9.97], [0.32, 1.87, 11.53], [9.21, 9.79, 3.09], [6.93, 7.94, 3.24]], "Si": [[5.01, 3.91, 2.59], [9.14, 6.06, 6.48], [11.11, 10.59, 9.49], [5.52, 9.19, 8.01], [4.69, 1.81, 8.57], [8.79, 9.39, 5.9], [2.09, 10.4, 4.34], [10.53, 4.36, 7.21], [9.15, 5.51, 4.22], [11.1, 2.71, 1.12], [3.56, 6.68, 1.56], [11.02, 6.92, 9.26], [2.08, 9.2, 11.01], [10.6, 11.17, 3.49], [6.58, 0.53, 4.72], [3.53, 10.28, 7.78], [7.13, 6.44, 9.69], [2.34, 2.18, 11.73], [8.77, 10.13, 9.38], [6.12, 4.97, 11.16], [2.44, 0.77, 3.75], [1.26, 2.3, 5.08], [8.38, 3.39, 4.99], [5.03, 7.57, 4.35], [8.86, 9.56, 1.13], [10.81, 4.94, 10.51], [1.86, 2.85, 8.7], [7.26, 0.74, 6.93], [0.64, 7.1, 3.96], [2.64, 5.66, 11.56], [5.71, 5.79, 1.42], [5.99, 10.81, 3.25], [4.83, 3.58, 4.96], [0.17, 11.11, 7.4], [10.19, 7.99, 7.12], [3.54, 9.0, 1.23], [3.32, 7.38, 10.09], [4.42, 1.31, 4.88], [2.92, 6.37, 3.82], [3.83, 6.1, 8.21], [1.72, 9.62, 6.5], [5.29, 0.36, 1.57], [9.11, 6.59, 1.2], [10.34, 11.2, 5.79], [3.93, 0.55, 10.37], [9.5, 1.39, 6.45], [5.31, 7.28, 6.71], [9.85, 1.15, 2.35], [0.37, 5.84, 0.21], [4.08, 9.54, 3.53], [6.43, 2.37, 1.62], [7.02, 5.88, 7.38], [7.52, 3.23, 11.61], [10.99, 3.17, 5.29], [6.61, 3.7, 6.62], [0.48, 9.83, 2.77], [2.96, 0.58, 1.46], [11.75, 2.88, 9.88], [11.4, 5.04, 3.92], [2.24, 11.06, 9.58], [2.28, 4.69, 7.36], [5.54, 8.09, 10.05], [3.69, 0.54, 6.94], [11.68, 8.55, 10.78], [0.59, 4.31, 2.01], [8.91, 7.9, 10.18], [7.89, 2.19, 9.52], [1.48, 1.17, 7.15], [2.63, 4.33, 5.1], [7.45, 10.37, 7.5], [0.42, 7.74, 6.17], [7.95, 0.09, 10.58], [2.85, 3.86, 1.46], [5.63, 9.26, 0.14], [7.88, 1.87, 3.33], [9.96, 2.49, 8.5], [11.63, 11.86, 11.37], [9.43, 11.73, 0.47], [5.82, 11.48, 11.36], [0.39, 5.88, 7.54], [1.45, 10.75, 0.88], [4.16, 4.49, 10.05], [9.46, 4.34, 0.42]]}}, "density": {"method": "It's an input.", "g_per_cm3": 2.46}, "pressure": {"method": "The static pressure at that density, in r²SCAN+rVV10 by our DFT code.", "known_error": "It was within 1.5 GPa of VASP's in 19 films. It depends on the quench, and isn't a prediction of a deposited film's stress.", "gpa": 2.8}, "thermal_conductivity": {"method": "Calculated by the harmonic theory of Allen and Feldman, in r²SCAN+rVV10 without spin, by our plane-wave PAW DFT code. That relaxed the cell's atoms again at its volume, to 0.003 eV/Å, and found its force constants by perturbation theory, at 500 eV and the k-point (¼, ¼, ¼). They were interpolated to 4×4×4 wavevectors. The long-ranged forces of the Born charges are left out in this cell, where the filled and empty levels at that k-point, which may be a defect's, lie within 0.5 eV, and the levels there are smeared by 0.05 eV. A mode's diffusivity sums its couplings to the others by the heat flux, and we gave that sum's delta function a Gaussian's standard deviation of 1.2 meV, which is four spacings of the lower half of the modes. The modes have Bose–Einstein statistics, and the structure is frozen at every temperature. Anharmonicity, the long free paths of sound waves, any electrons' heat and a film's interfaces are left out.", "known_error": "It failed its check, and can read far too low. For 17 films of silicon nitride, silicon and carbon at room temperature, it gave a median 0.7 of the measured value, and 0.4 to 1.0 for eight in ten. It told them apart no better than one constant does. Hydrogenated silicon came out at a third of the measured value, and a bulk diamond-like carbon at under a tenth. Three carbon films read 0.8 to 1.5 at room temperature, and 0.4 to 0.9 at 100 K.", "cautions": ["Some of these results are doubtful; see the notes after them."], "at_300_k_w_per_m_k": 0.758, "along_x_y_and_z_at_300_k_w_per_m_k": [0.773, 0.725, 0.777], "by_temperature_w_per_m_k": {"100 K": 0.448, "150 K": 0.592, "200 K": 0.676, "250 K": 0.727, "300 K": 0.758, "400 K": 0.794, "500 K": 0.812, "600 K": 0.822}, "notes_on_the_results": {"cautions": ["In this cell, halving or doubling the Gaussian changes the value at 300 K by 10%.", "In this cell, halving or doubling the Gaussian changes the value at 100 K by 16%."]}}, "run_times": ["r²SCAN+rVV10 relaxation, perturbation theory and Allen–Feldman sums in our DFT code (97 atoms): 546 s on 16 vCPUs (AMD EPYC)."]}